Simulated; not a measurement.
{"formula": "Ba2NbN3", "space_group": "C2/c", "property": "refractive index and optical absorption", "method": {"name": "r²SCAN by independent particles, moved to HSE06's gap, without excitons, local fields, phonons or spin–orbit coupling", "program": "dft", "known_error": "In our tests on 54 crystals with direct gaps over 1.2 eV, it missed the refractive index measured below the gap by 3% on average, while Abbe numbers were about a quarter too high, and absorption near the edge was often only half the measured."}, "notes": ["The onsets share the error of HSE06's gap. In our tests on 150 semiconductors to which it gave 1 to 4 eV, HSE06 missed the measured gap by 0.3 eV on average, and was up to about 1 eV too narrow in ionic ones.", "Coordinates of k are in the reciprocal axes of the conventional cell.", "The remaining notes are on the crystal's structure and ground state.", "The gap in r²SCAN is typically 20 to 30% too narrow, by our tests."], "structure": {"cell": {"a": 6.174, "b": 11.815, "c": 13.278, "beta": 91.49}, "sites": [["Ba", "8f", 0.2426, 0.1138, 0.4237], ["Ba", "8f", 0.2464, 0.1986, 0.8569], ["Nb", "8f", 0.2386, 0.498, 0.3338], ["N", "4e", 0, 0.0063, 0.25], ["N", "4e", 0, 0.567, 0.25], ["N", "8f", 0.1852, 0.3435, 0.3707], ["N", "8f", 0.223, 0.0895, 0.0495]], "relaxed_in": "r²SCAN", "starting_structure": "a calculated one from the Materials Project"}, "values": {"refractive_index_at_long_wavelengths": 2.42, "electronic_permittivity": 5.88, "refractive_index_at_589_nm": 2.58, "refractive_index_at_589_nm_by_polarisation": {"nearly perpendicular to the bc plane": 2.53, "along b": 2.6, "at 9° from c": 2.61}, "birefringence_at_long_wavelengths": 0.077, "birefringence_at_589_nm": 0.085, "abbe_number": 11, "onset_of_direct_absorption_at_1_per_μm_eV": 3.0, "onset_above_band_gap_eV": 0.08, "onset_of_direct_absorption_at_10_per_μm_eV": 3.39, "direct_absorption_at_589_nm_per_μm": 0, "efficiency_of_an_ideal_solar_cell_0.5_μm_thick_by_direct_absorption_percent": 4.4}, "ground_state": {"method": "r²SCAN", "program": "dft", "energy_above_hull_meV_per_atom": 0, "magnetic_order": "none"}, "notes_on_the_results": {"notes": ["Every transition is moved up by 0.61 eV, which makes the least direct gap 2.95 eV, as in HSE06. That is also its band gap, to within 0.02 eV.", "The transition across r²SCAN's least direct gap, at a point near k = (0, 0.8, 0), is weak: its Kane energy 2|p|²/m is 0.40 eV, as a mean over polarisations. The first transition at that point whose mean Kane energy is 1 eV or more lies 0.72 eV higher.", "Some polarisation reaches 1 per μm at 2.95 eV, and at 3.16 eV all of them do, a spread of 0.21 eV. The first polarisation lies at 40° from c and the last along b, 90° apart.", "Up to 10 eV, the mean ε₂, smoothed, has a peak of 6.8 at 6.9 eV.", "Sunlight (AM1.5G) offers 2.3 mA/cm² above the band gap of 2.93 eV, of which a film 500 nm thick on a mirror, with no reflection at its front, absorbs 1.8. With only the radiative loss of a perfect absorber with that gap, a film's efficiency would be 4.4%."]}, "run_times": {"this_property": ["HSE06 single point with band energies (24 atoms, 24 k-points, bands at 2 k-points): 23 s on 32 vCPUs (AMD EPYC).", "r²SCAN single point with independent-particle optics, 2 runs (24 atoms, 40 k-points): 42 s (1 k-point for the optics, 99 empty bands) and 15 min (153 empty bands) on 4 vCPUs (AMD EPYC).", "Together these used 76 vCPU-minutes."]}}